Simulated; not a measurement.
{"formula": "BaAg2SnSe2S2", "space_group": "C2", "property": "electronic permittivity and Born charges", "method": {"name": "HSE06 perturbation theory, with the ions held, on the structure from r²SCAN+rVV10", "program": "dft", "known_error": "In our tests of HSE06 on 19 crystals without moments, the electronic permittivity was typically 2% from the measured one, and at worst 35% too low."}, "notes": ["The indices and the reflectance, at normal incidence, hold well below the gap and above the vibrations, and the polarisability is by Clausius and Mossotti's relation. A single permittivity is a mean over directions, and the single index and the reflectance follow from the mean electronic permittivity. The principal indices are listed lowest first, and the birefringence is their spread.", "Tensors have x along a and y in the plane of a and b, and a Born tensor is that of the atom at its site's listed position, with a row for each direction of the field.", "The structure's stability wasn't tested in HSE06.", "The values leave out spin–orbit coupling.", "The remaining notes are on the crystal's structure and ground state.", "r²SCAN+rVV10 puts Cu's and Ag's filled d levels too high, so such a compound's gap is typically 0.6 to 1.1 eV too narrow, and can close."], "caution": "Some of these results are doubtful; see the notes after them.", "structure": {"cell": {"a": 10.749, "b": 7.295, "c": 7, "beta": 130.13}, "sites": [["Ag", "4c", 0.183, 0, 0.1677], ["Ba", "2a", 0, 0.4966, 0], ["Sn", "2b", 0, 0.0166, 0.5], ["Se", "4c", 0.1719, 0.8072, 0.465], ["S", "4c", 0.1713, 0.2009, 0.8723]], "relaxed_in": "r²SCAN+rVV10", "starting_structure": "a calculated one from the Open Quantum Materials Database"}, "values": {"electronic_permittivity": 6.21, "refractive_index": 2.49, "principal_refractive_indices": [2.365, 2.513, 2.595], "birefringence": 0.23, "reflectance_below_the_gap": 0.183, "electronic_polarisability_Å3_per_formula_unit": 31.8, "electronic_permittivity_tensor": [[6.06, 0, -0.56], [0, 6.32, 0], [-0.56, 0, 6.26]], "born_charges_e": [{"site": "Ag", "mean": 1.07, "tensor": [[0.86, -0.03, -0.36], [-0.12, 1.29, 0.2], [-0.32, 0.02, 1.06]]}, {"site": "Ba", "mean": 2.83, "tensor": [[2.72, 0, 0.29], [0, 3.0, 0], [0.28, 0, 2.77]]}, {"site": "Sn", "mean": 3.03, "tensor": [[3.34, 0, -0.04], [0, 2.63, 0], [-0.1, 0, 3.14]]}, {"site": "Se", "mean": -1.91, "tensor": [[-1.84, 0.43, 0.06], [0.25, -1.95, -0.13], [0.14, -0.26, -1.95]]}, {"site": "S", "mean": -2.09, "tensor": [[-2.05, 0.06, 0.18], [-0.01, -2.14, -0.52], [0.1, -0.58, -2.06]]}]}, "ground_state": {"method": "r²SCAN+rVV10", "program": "dft", "energy_above_hull_meV_per_atom": 4, "magnetic_order": "none"}, "notes_on_the_results": {"notes": ["Those differ slightly, which adds to the error of any difference between the runs, and can by itself fail a check.", "The field's first k-mesh was too coarse, so HSE06's response is from a finer one.", "Where the gap without exact exchange is narrow or closed, as it is here, HSE06's electronic permittivity can be far off."]}, "run_times": {"this_property": ["HSE06 single point (8 atoms, 36 k-points): 22 s on 16 vCPUs (AMD EPYC).", "HSE06 DFPT permittivity and Born charges with their ground state (8 atoms, 36 k-points): 14 min on 16 vCPUs (AMD EPYC).", "r²SCAN DFPT permittivity and Born charges with their ground state (8 atoms, 36 k-points): 45 s on 16 vCPUs (AMD EPYC).", "r²SCAN DFPT permittivity and Born charges with their ground state (8 atoms, 108 k-points, further k-points of its own for the field's response): 39 s on 16 vCPUs (AMD EPYC).", "HSE06 DFPT permittivity and Born charges with their ground state (8 atoms, 180 k-points, further k-points of its own for the field's response): 3.6 min on 32 vCPUs (AMD EPYC).", "Together these used 6.2 vCPU-hours."]}}